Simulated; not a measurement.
{"formula": "C24H24MnN6O10", "space_group": "P-1", "property": "magnetic ground state among collinear orders", "method": {"name": "r²SCAN+rVV10", "program": "dft", "known_error": "On insulators without a U in our tests, it told rightly whether a magnet has a net moment or is an antiferromagnet in 124 of 135, missed measured ordered moments by 0.4 μB on average, and gave an order to 9 of 22 that really have none. Its competing phases and elements may have used any of our builds. Put on one zero, their energies agreed within 0.13 meV per atom in nine of ten, but about one magnetic run in fifty ended in another state."}, "notes": ["The moments are spins alone, and a site's is that within a sphere whose radius is about 0.4 of its atom's shortest bond.", "Without a U, the gap in r²SCAN+rVV10 of a compound with moments on an open d shell can be several times too narrow."], "caution": "Some of these results are doubtful; see the notes after them.", "values": {"magnetic_order": "ferromagnetic", "kind_of_order_is_decided_in_this_method": false, "net_moment_μB_per_formula_unit": 5.0, "magnetisation_T": 0.097, "site_moments_μB": {"Mn": 4.25}, "list_of_orders": [{"order": "spins opposed in all of the Mn–Mn pairs at 7.31 Å, none at 8.94 Å and all at 10.07 Å", "energy_meV_per_magnetic_atom": -0.1}, {"order": "spins opposed in none of the Mn–Mn pairs at 7.31 Å, all at 8.94 Å and all at 10.07 Å", "energy_meV_per_magnetic_atom": -0.1}, {"order": "spins opposed in all of the Mn–Mn pairs at 7.31 Å, all at 8.94 Å and all at 10.07 Å", "energy_meV_per_magnetic_atom": -0.1}, {"order": "spins opposed in none of the Mn–Mn pairs at 7.31 Å, none at 8.94 Å and all at 10.07 Å", "energy_meV_per_magnetic_atom": 0.0}, {"order": "parallel spins", "energy_meV_per_magnetic_atom": 0}]}, "structure": {"cell": {"a": 7.311, "b": 8.94, "c": 10.068, "alpha": 74.75, "beta": 71.91, "gamma": 81.34}, "sites": [["N", "2i", 0.0759, 0.848, 0.8467], ["N", "2i", 0.2304, 0.5439, 0.5696], ["N", "2i", 0.3452, 0.1953, 0.8229], ["H", "2i", 0.0469, 0.0251, 0.674], ["H", "2i", 0.1146, 0.6547, 1.0031], ["H", "2i", 0.1317, 0.8586, 0.4996], ["H", "2i", 0.164, 0.7886, 0.2071], ["H", "2i", 0.2019, 0.4718, 0.8434], ["H", "2i", 0.2924, 0.4402, 0.6134], ["H", "2i", 0.2854, 0.5795, 0.16], ["H", "2i", 0.2828, 0.2496, 0.5568], ["H", "2i", 0.3349, 0.8788, 0.094], ["H", "2i", 0.3963, 0.3676, 0.03], ["H", "2i", 0.3985, 0.0415, 0.4266], ["H", "2i", 0.4523, 0.0989, 0.1634], ["Mn", "1a", 0, 0, 0], ["C", "2i", 0.0815, 0.9012, 0.708], ["C", "2i", 0.1196, 0.6954, 0.8908], ["C", "2i", 0.1291, 0.8086, 0.6099], ["C", "2i", 0.1688, 0.5938, 0.8015], ["C", "2i", 0.1749, 0.6495, 0.6567], ["C", "2i", 0.2055, 0.5628, 0.4369], ["C", "2i", 0.279, 0.4304, 0.3662], ["C", "2i", 0.3094, 0.4612, 0.2178], ["C", "2i", 0.3121, 0.2781, 0.4412], ["C", "2i", 0.3718, 0.3426, 0.1454], ["C", "2i", 0.3754, 0.1598, 0.3678], ["C", "2i", 0.4049, 0.1913, 0.2203], ["O", "2i", 0.1242, 0.6821, 0.3801], ["O", "2i", 0.1734, 0.1834, 0.8252], ["O", "2i", 0.2025, 0.8557, 0.1101], ["O", "2i", 0.4082, 0.1148, 0.9231], ["O", "2i", 0.4466, 0.2877, 0.7216]], "relaxed_in": "r²SCAN+rVV10", "starting_structure": "a measured one from the Crystallography Open Database"}, "ground_state": {"method": "r²SCAN+rVV10", "program": "dft", "energy_above_hull_meV_per_atom": 302}, "notes_on_the_results": {"notes": ["By their coarse meshes of k-points, the list's energies can be several meV off.", "Its volume ends 6% smaller than in the measured structure from which it began. The calculation leaves out thermal and zero-point expansion.", "The magnetic order is undecided, since the lowest states are too close to rank with confidence. One of them has opposed spins and no net moment, and the values are for another. The spins lie 7.3 Å or more apart and hardly couple, so they would be paramagnetic at all but the lowest temperatures.", "This is the lowest state found from eight collinear starts. The list's distances and energies, per Mn, are from rougher runs with fewer k-points, on the structure relaxed from parallel spins. With the full k-points, and relaxed only where that promised a gain, the best other state lies within 0.1 meV per Mn of it. The list leaves out further states, from 0.0 up.", "Holding a net 1 μB per Mn in place of 5 costs 1.9 eV with no atom moved, so that wasn't relaxed. Holding a net 3 μB per Mn in place of 5 costs 1.5 eV with no atom moved, so that wasn't relaxed."]}}